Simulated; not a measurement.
{"material": "amorphous Sc₀.₈Ta₀.₂O₁.₇ on GaN", "family": "amorphous insulators on GaN and silicon carbide", "design": {"channel": "GaN", "host": "Sc", "guest": "Ta", "share": 0.2, "nitrogen": 0}, "what": "one cell of amorphous Sc₀.₈Ta₀.₂O₁.₇", "formula": "Sc32Ta8O68", "method": "Quenched from the melt with the learned potential PET-MAD, which also gave the vibrations, and relaxed with its cell in r²SCAN (our DFT code). The gap with vibrations is from one snapshot, so its difference from the gap at rest is noisy. A gap is at Γ. It passes over one filled level for every 20 anions, and up to as many empty ones that are spread over fewer than ten atoms. The number of empty levels that are passed over is 1 in r²SCAN, 1 in HSE06, and in dielectric-dependent PBE0 1 at rest and 0 in the snapshot. So those four gaps may not all end on the same level. With no empty level passed over in each, and the same filled ones, the gaps would be 4.18, 5.30, 5.98 and 5.69 eV. Our DFT code is version 0.2.0, and VASP is version 6.6.1, in our patched build r10. PET-MAD gives forces in two ways, as the gradient of its energy and by a quicker direct prediction, which needn't agree with it. This cell was quenched with the gradient, and the glasses in the method's own check against measurements with the direct forces. The optical permittivity is from r²SCAN in VASP.", "check_against_measurements": {"summary": "Barriers for holes were compared with 18 photoemission values from three groups, mostly of simple oxides on GaN. A change of insulator within one group's values was 0.63 eV off, against 1.03 eV for predicting no change, but among the metal oxides alone it was hardly better than predicting no change. Barriers for electrons failed the same check (1.6 eV off, no better than no change), and oxynitrides, the interface's own dipole and the other properties are unchecked.", "properties": {"barrier for holes": {"bar": "missed, with an error in a change of 0.63 eV, where 0.5 was allowed and predicting no change gives 1.03", "least_change_taken_as_resolved": "0.65 eV"}}, "failed": {"barrier for electrons": "an error in a change of 1.63 eV, against a bar of 0.50 and 1.60 for predicting no change"}}, "known_limit": "Against 12 measured cases on GaN and SiC, ten of this method's conduction edges were within about 0.8 eV, as often high as low. MgO's was about 3 eV too low, and that of an oxide of Al and Ti 1.5 eV too high. So a change in the barrier for electrons between insulators was no better than predicting none.", "caveats": ["By our own rule, a cell is partly crystallised if its cations' strongest Bragg peak is over half a perfect crystal's. Glassy ones have 0.15 to 0.4 of it, and some lie between.", "The hybrid's gaps of these glasses can miss those of real films by about 2 eV either way. Silica's is 9.9 eV against a measured 8.9 (Afanas'ev and Stesmans, 2000), and MgO's barriers on GaN are 2.3 eV for holes and 0.1 for electrons, against a measured 1.2 and 2.8 (Supardan and colleagues, 2019)."], "quench_ps": 14.1, "partly_crystallised": false, "density_g_cm3": 4.719, "optical_permittivity_zz": 4.162, "gap_ev": {"r2scan": 4.277, "hse06": 5.41, "dielectric_dependent_pbe0": 6.086, "dielectric_dependent_pbe0_with_vibrations": 5.686}, "cations": {"Sc": {"anions_around": 5.844, "median_bond_angstrom": 2.107}, "Ta": {"anions_around": 5.75, "median_bond_angstrom": 1.968}}, "largest_force_left_ev_angstrom": 0.032, "structure_from_learned_potential": {"lattice_angstrom": [[11.162, 0.0, 0.0], [0.0, 11.162, 0.0], [0.0, 0.0, 11.162]], "sites_fractional": [["Sc", 0.7983, 0.2138, 0.1848], ["Sc", 0.0764, 0.2112, 0.1775], ["Sc", 0.9546, 0.3752, 0.6718], ["O", 0.3034, 0.8693, 0.2476], ["Sc", 0.2572, 0.0024, 0.361], ["O", 0.1567, 0.3637, 0.6435], ["Sc", 0.2825, 0.2335, 0.9714], ["Ta", 0.4703, 0.0082, 0.9671], ["O", 0.5615, 0.2386, 0.2047], ["O", 0.8589, 0.8363, 0.3014], ["O", 0.4108, 0.9715, 0.7928], ["Sc", 0.5734, 0.8686, 0.7313], ["O", 0.9904, 0.2196, 0.5908], ["O", 0.4719, 0.5791, 0.9563], ["O", 0.6192, 0.9096, 0.3301], ["O", 0.8165, 0.6476, 0.6889], ["Ta", 0.9824, 0.6438, 0.682], ["O", 0.271, 0.6192, 0.4104], ["Sc", 0.7212, 0.8523, 0.1854], ["Sc", 0.1864, 0.7367, 0.2704], ["Sc", 0.9322, 0.7135, 0.4019], ["Sc", 0.3756, 0.2741, 0.2318], ["O", 0.6292, 0.7207, 0.8403], ["O", 0.4384, 0.737, 0.7252], ["Ta", 0.6842, 0.3382, 0.7178], ["O", 0.5605, 0.0093, 0.6024], ["O", 0.0809, 0.8283, 0.14], ["Sc", 0.2275, 0.951, 0.0944], ["Sc", 0.9776, 0.9602, 0.2521], ["O", 0.0638, 0.3654, 0.3546], ["O", 0.9694, 0.5139, 0.5541], ["O", 0.6589, 0.8079, 0.5637], ["O", 0.9788, 0.7324, 0.8357], ["O", 0.052, 0.603, 0.325], ["O", 0.6964, 0.446, 0.0885], ["Ta", 0.7992, 0.7553, 0.8524], ["O", 0.9414, 0.3229, 0.1155], ["Sc", 0.6362, 0.6117, 0.0227], ["O", 0.0955, 0.8588, 0.3852], ["Sc", 0.6668, 0.63, 0.5362], ["Sc", 0.8613, 0.4384, 0.9809], ["O", 0.4848, 0.6475, 0.4868], ["O", 0.1827, 0.1765, 0.8134], ["O", 0.4086, 0.3497, 0.0667], ["O", 0.1444, 0.0518, 0.2391], ["Sc", 0.3364, 0.5161, 0.0454], ["Sc", 0.0994, 0.909, 0.5673], ["O", 0.8277, 0.021, 0.1495], ["O", 0.9853, 0.5544, 0.0507], ["O", 0.9402, 0.1498, 0.2985], ["O", 0.457, 0.1773, 0.8965], ["Sc", 0.0741, 0.0413, 0.8786], ["O", 0.3857, 0.1203, 0.3295], ["O", 0.8292, 0.0046, 0.5282], ["O", 0.6138, 0.9838, 0.874], ["O", 0.6775, 0.6755, 0.1807], ["O", 0.7887, 0.5938, 0.9298], ["O", 0.0317, 0.5028, 0.7884], ["O", 0.7886, 0.3356, 0.5638], ["O", 0.5876, 0.9807, 0.0986], ["O", 0.6505, 0.1241, 0.4009], ["Sc", 0.484, 0.1391, 0.7078], ["O", 0.7097, 0.1694, 0.7405], ["O", 0.1345, 0.1223, 0.0285], ["Sc", 0.0863, 0.7032, 0.9987], ["Sc", 0.0727, 0.4765, 0.1842], ["Sc", 0.7178, 0.5122, 0.2684], ["O", 0.5889, 0.3899, 0.8514], ["O", 0.5856, 0.4652, 0.3813], ["O", 0.7858, 0.6109, 0.4038], ["O", 0.5578, 0.2799, 0.6071], ["O", 0.2218, 0.6428, 0.8717], ["O", 0.24, 0.8344, 0.6407], ["Sc", 0.1311, 0.4948, 0.4648], ["Sc", 0.301, 0.8278, 0.822], ["Sc", 0.5783, 0.3068, 0.0183], ["Ta", 0.2112, 0.4979, 0.7709], ["O", 0.4325, 0.5723, 0.2028], ["O", 0.7841, 0.8939, 0.7546], ["O", 0.3622, 0.0939, 0.0839], ["O", 0.2514, 0.4036, 0.9033], ["O", 0.1555, 0.8866, 0.9234], ["O", 0.2021, 0.3344, 0.1501], ["O", 0.7243, 0.2035, 0.0207], ["O", 0.7878, 0.8338, 0.0025], ["O", 0.3747, 0.8703, 0.9949], ["Sc", 0.8554, 0.0608, 0.7027], ["Sc", 0.3302, 0.6837, 0.5876], ["Sc", 0.76, 0.0311, 0.9761], ["Ta", 0.1677, 0.1804, 0.6432], ["O", 0.161, 0.6081, 0.6251], ["O", 0.0506, 0.0268, 0.6965], ["O", 0.9796, 0.7716, 0.5699], ["O", 0.6323, 0.5062, 0.6587], ["O", 0.3326, 0.1833, 0.6314], ["O", 0.8369, 0.3676, 0.8071], ["Sc", 0.6432, 0.298, 0.4482], ["Sc", 0.5148, 0.5695, 0.781], ["O", 0.7834, 0.3407, 0.3213], ["O", 0.3607, 0.5198, 0.6918], ["Sc", 0.5406, 0.0674, 0.2582], ["Ta", 0.6742, 0.963, 0.4847], ["Sc", 0.9254, 0.2753, 0.4233], ["Ta", 0.4247, 0.5387, 0.3619], ["O", 0.1729, 0.0668, 0.5077], ["O", 0.1976, 0.609, 0.1265], ["O", 0.9029, 0.07, 0.8796], ["O", 0.3478, 0.39, 0.3711]]}, "structure_after_r2scan": {"lattice_angstrom": [[11.539, 0.232, -0.032], [0.232, 10.902, -0.113], [-0.032, -0.113, 11.121]], "sites_fractional": [["Sc", 0.805, 0.2047, 0.1826], ["Sc", 0.076, 0.214, 0.184], ["Sc", 0.9244, 0.4075, 0.6638], ["O", 0.2986, 0.8647, 0.2449], ["Sc", 0.2556, 0.0014, 0.3618], ["O", 0.1927, 0.3747, 0.6187], ["Sc", 0.2725, 0.2399, 0.9752], ["Ta", 0.4689, 0.0096, 0.9721], ["O", 0.5495, 0.2367, 0.2105], ["O", 0.8724, 0.8211, 0.3022], ["O", 0.4124, 0.9751, 0.7971], ["Sc", 0.5725, 0.8646, 0.7344], ["O", 0.0067, 0.2623, 0.5844], ["O", 0.4741, 0.5882, 0.9562], ["O", 0.6299, 0.9014, 0.3347], ["O", 0.8452, 0.6201, 0.7017], ["Ta", 0.0033, 0.657, 0.6867], ["O", 0.2683, 0.6222, 0.4102], ["Sc", 0.734, 0.844, 0.1918], ["Sc", 0.183, 0.738, 0.2703], ["Sc", 0.9263, 0.6888, 0.4132], ["Sc", 0.3717, 0.2657, 0.2271], ["O", 0.6349, 0.7101, 0.8328], ["O", 0.4384, 0.7416, 0.7239], ["Ta", 0.6828, 0.3333, 0.724], ["O", 0.5627, 0.0069, 0.6096], ["O", 0.0812, 0.8331, 0.1371], ["Sc", 0.2263, 0.9563, 0.0922], ["Sc", 0.9819, 0.9523, 0.2558], ["O", 0.0648, 0.3602, 0.3401], ["O", 0.9817, 0.5309, 0.5376], ["O", 0.662, 0.7978, 0.5668], ["O", 0.979, 0.7411, 0.8411], ["O", 0.057, 0.6039, 0.3199], ["O", 0.692, 0.4396, 0.0887], ["Ta", 0.7993, 0.7391, 0.8512], ["O", 0.9344, 0.314, 0.1146], ["Sc", 0.6359, 0.6097, 0.0214], ["O", 0.1032, 0.8686, 0.3866], ["Sc", 0.6477, 0.6204, 0.5219], ["Sc", 0.8644, 0.4296, 0.9838], ["O", 0.4743, 0.6589, 0.4811], ["O", 0.1708, 0.1909, 0.811], ["O", 0.4064, 0.3557, 0.0706], ["O", 0.1459, 0.0543, 0.2395], ["Sc", 0.3423, 0.5257, 0.0404], ["Sc", 0.0954, 0.9195, 0.5657], ["O", 0.825, 0.0115, 0.1551], ["O", 0.9941, 0.5481, 0.0382], ["O", 0.9435, 0.145, 0.3011], ["O", 0.4582, 0.1808, 0.9033], ["Sc", 0.0692, 0.0499, 0.876], ["O", 0.3855, 0.1106, 0.3298], ["O", 0.8232, 0.0014, 0.5338], ["O", 0.6092, 0.9793, 0.8784], ["O", 0.677, 0.6704, 0.182], ["O", 0.79, 0.5871, 0.9401], ["O", 0.0471, 0.4967, 0.7729], ["O", 0.7834, 0.337, 0.5658], ["O", 0.582, 0.9775, 0.103], ["O", 0.6432, 0.1201, 0.4097], ["Sc", 0.4783, 0.1402, 0.7141], ["O", 0.7151, 0.1647, 0.7494], ["O", 0.1332, 0.1259, 0.0271], ["Sc", 0.0902, 0.7055, 0.9934], ["Sc", 0.0806, 0.4813, 0.1754], ["Sc", 0.7094, 0.5046, 0.2662], ["O", 0.5899, 0.3911, 0.8552], ["O", 0.581, 0.4704, 0.3856], ["O", 0.78, 0.5994, 0.4033], ["O", 0.5615, 0.2769, 0.6135], ["O", 0.2218, 0.6493, 0.8625], ["O", 0.2352, 0.8452, 0.6443], ["Sc", 0.1404, 0.4879, 0.4596], ["Sc", 0.3018, 0.8343, 0.8234], ["Sc", 0.5729, 0.3035, 0.0243], ["Ta", 0.2209, 0.4954, 0.7592], ["O", 0.4278, 0.5818, 0.2026], ["O", 0.7783, 0.8848, 0.7597], ["O", 0.3548, 0.1014, 0.0846], ["O", 0.2661, 0.4098, 0.896], ["O", 0.1579, 0.8936, 0.9208], ["O", 0.2, 0.3314, 0.1387], ["O", 0.7159, 0.1934, 0.0275], ["O", 0.782, 0.8222, 0.0038], ["O", 0.3731, 0.8738, 0.9949], ["Sc", 0.8511, 0.0453, 0.7134], ["Sc", 0.3278, 0.6912, 0.587], ["Sc", 0.7557, 0.018, 0.9773], ["Ta", 0.1696, 0.1967, 0.6401], ["O", 0.1648, 0.6161, 0.6217], ["O", 0.0348, 0.0407, 0.6928], ["O", 0.9771, 0.7817, 0.5729], ["O", 0.6324, 0.5087, 0.6581], ["O", 0.3309, 0.1766, 0.6387], ["O", 0.8341, 0.3684, 0.8093], ["Sc", 0.6425, 0.2969, 0.4518], ["Sc", 0.5126, 0.5722, 0.7792], ["O", 0.7769, 0.3315, 0.3231], ["O", 0.3654, 0.526, 0.6855], ["Sc", 0.5417, 0.0622, 0.2665], ["Ta", 0.6753, 0.9577, 0.4918], ["Sc", 0.9287, 0.2822, 0.4195], ["Ta", 0.4192, 0.5417, 0.3586], ["O", 0.1689, 0.0771, 0.5083], ["O", 0.1976, 0.6105, 0.1204], ["O", 0.9008, 0.0542, 0.8906], ["O", 0.3442, 0.3928, 0.3637]]}, "run_times": ["r²SCAN and HSE06 on the channel's crystal in our DFT code (4 atoms): 11 s on 16 vCPUs (Intel Xeon).", "melt and quench of the insulator on the channel with PET-MAD, 10 runs (285 atoms): 604 to 3,430 s each on 16 vCPUs (AMD EPYC, Intel Xeon).", "r²SCAN relaxation of the stack in our DFT code, 10 runs (375 atoms): 436 to 1,107 s each on 16 vCPUs (AMD EPYC, Intel Xeon).", "melt, quench and vibrations of the glass with PET-MAD, on its energy's gradient, 6 runs (108 atoms): 2,922 to 3,204 s each on 4 vCPUs (Intel Xeon).", "r²SCAN relaxation of the glass in our DFT code, 6 runs (108 atoms): 87 to 781 s each on 16 vCPUs (AMD EPYC, Intel Xeon).", "levels of the glass in our DFT code, once with HSE06 and twice with dielectric-dependent PBE0, 6 runs (108 atoms): 212 to 793 s each on 16 vCPUs (AMD EPYC, Intel Xeon)."]}